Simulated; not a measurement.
{"formula": "InSe3", "space_group": "P1", "property": "piezoelectric response", "method": {"name": "r²SCAN+rVV10, from the Berry phases and stresses of strained cells, the Born charges and the vibrations at Γ, at 0 K, with the response to a field in r²SCAN", "program": "dft", "known_error": "In our tests of r²SCAN on three crystals like wurtzite, d₃₃ was 2 to 20% from the measured one, and a soft crystal's coefficients, or those whose electrons' and atoms' parts largely cancel, can be much further off."}, "notes": ["The coefficients are the independent ones of one domain, in Voigt's notation, with x along a and y in the plane of a and b. e is for a held strain, and d for a free crystal. Both change sign in the inverted crystal."], "caution": "The crystal's structure or ground state is in some doubt; see the notes after the results.", "structure": {"cell": {"a": 4.08, "b": 6.962, "c": 8.953, "alpha": 69.69, "beta": 78.94, "gamma": 77.81}, "sites": [["In", "1a", 0, 0, 0], ["In", "1a", 0.4384, 0.7102, 0.3878], ["Se", "1a", 0.03, 0.6368, 0.2178], ["Se", "1a", 0.0359, 0.0206, 0.7051], ["Se", "1a", 0.2864, 0.4695, 0.6763], ["Se", "1a", 0.3289, 0.1021, 0.3473], ["Se", "1a", 0.3964, 0.2156, 0.0603], ["Se", "1a", 0.8138, 0.7211, 0.724]], "relaxed_in": "r²SCAN+rVV10", "starting_structure": "a calculated one from the Alexandria database"}, "values": {"largest_longitudinal_e_C_per_m2": 0.63, "largest_longitudinal_d_pC_per_N": 36.5, "largest_shear_d_pC_per_N": 71.8, "size_of_hydrostatic_d_pC_per_N": 15.8, "largest_longitudinal_g_mV_m_per_N": 275, "largest_thickness_coupling_k2_percent": 11.6, "largest_shear_thickness_coupling_k2_percent": 20.9, "largest_clamped_film_e31f_C_per_m2": 0.8, "largest_harvesting_figure_GPa": 5.2, "e_C_per_m2": {"e11": 0.14, "e12": -0.18, "e13": -0.61, "e14": -0.19, "e15": 0.01, "e16": 0.01, "e21": -0.05, "e22": -0.17, "e23": -0.44, "e24": 0.08, "e25": -0.01, "e26": -0.09, "e31": -0.01, "e32": 0.01, "e33": -0.06, "e34": -0.4, "e35": -0.03, "e36": 0.04}, "d_pC_per_N": {"d11": 7.1, "d12": -5.0, "d13": -13.2, "d14": -38.6, "d15": 1.3, "d16": -9.4, "d21": 0.9, "d22": -4.4, "d23": -7.8, "d24": 7.6, "d25": -0.1, "d26": -22.8, "d31": 2.7, "d32": 0.8, "d33": -5.1, "d34": -66.1, "d35": -6.2, "d36": 2.5}}, "ground_state": {"method": "r²SCAN+rVV10", "program": "dft", "energy_above_hull_meV_per_atom": 63, "magnetic_order": "none"}, "notes_on_the_results": {"notes": ["Elastic constants, with the atoms free and no field: C₁₁ = 49.4, C₁₂ = 11.2, C₁₃ = 4.1, C₂₂ = 37.5, C₂₃ = 3.1, C₃₃ = 58.8, C₄₄ = 6.5, C₅₅ = 5.0 and C₆₆ = 4.7 GPa, among others.", "The longitudinal e is largest in size along (x, y, z) = (0.32, 0.52, 0.79), at −0.63 C/m². Of that, +0.05 comes from the electrons with the atoms held, and −0.68 from the atoms' shifts.", "A plate's most nearly longitudinal thickness vibration has a coupling k² of up to 11.6%, with the plate's normal along (x, y, z) = (0.39, 0.66, 0.64). Along it, the static permittivity with the cell held is 12.9, and the stiffness against stretching is 26 GPa. A shear thickness vibration's k² is up to 20.9%, with the normal along (x, y, z) = (0.08, −0.05, 1.00). Its motion is along (x, y, z) = (0.16, 0.98, 0.07), with an e of 0.42 C/m² in size and a stiffness at zero field of 6.2 GPa. The static permittivity along that normal is 12.1.", "In a film that its substrate holds in the plane, the transverse coefficient e₃₁,f, which is the charge on its faces for a stretch in the plane, is up to 0.80 C/m² in size, with the film's normal along (x, y, z) = (0.88, 0.47, 0.00). With that normal, e₃₁,f is −0.80 C/m² for a stretch along (x, y, z) = (−0.07, 0.13, 0.99), against −0.03 for one across that. Of the −0.80, −0.01 comes from the electrons with the atoms held, and −0.79 from the atoms' shifts, to which the vibration at 38 cm⁻¹ (72% Se and 28% In, by kinetic energy) gives −0.40. The harvesting figure e₃₁,f²/ε is up to 5.2 GPa, with the normal along (x, y, z) = (0.78, 0.63, −0.02), where e₃₁,f is 0.79 C/m² in size and the film's relative permittivity is 13.7.", "In size, the largest longitudinal d is 36.5 pC/N, along (x, y, z) = (0.31, 0.55, 0.77). The largest voltage coefficient g of a plate with electrodes on its faces, which is d over the free crystal's permittivity, both along its normal, is 275 mV m/N, along (x, y, z) = (−0.11, −0.70, 0.71). The largest shear coefficient of any cut is 71.8 pC/N in size, with the field along (x, y, z) = (0.28, −0.05, 0.96), and the shear in a plane that contains the field. The hydrostatic coefficient, which is the polarisation that an equal pressure on all sides gives, is 15.8 pC/N in size.", "The remaining notes are on the crystal's structure and ground state.", "At its size, the gap in r²SCAN+rVV10 is typically 20 to 40% too narrow, by our tests, and can be under half the real one."]}, "run_times": {"this_property": ["r²SCAN+rVV10 finite-difference Γ-point phonons with their ground state (8 atoms, 112 k-points): 4.8 min on 16 vCPUs (Intel Xeon).", "r²SCAN DFPT permittivity and Born charges with their ground state (8 atoms, 112 k-points, further k-points of its own for the field's response): 7 s on one H100 GPU.", "r²SCAN+rVV10 single point with Berry-phase polarisation, 13 runs (8 atoms, 385 k-points): 57 s to 2.1 min each on 4 vCPUs, summing to 21 min.", "Together these used 2.7 vCPU-hours and 7 s of an H100."]}}